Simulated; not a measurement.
{"formula": "Mg4PdZn2", "space_group": "R-3m", "property": "Bader charges", "method": {"name": "r²SCAN, with Bader's analysis of the density", "program": "our DFT code", "known_error": "In our tests on over 100 crystals, our DFT code's and VASP's mean charges of an element differed by 0.01 e in the median, and by about 0.3 e at most, in perchlorates, where our DFT code's match a calculation with all the electrons."}, "notes": ["Sites are numbered by element in the order of the structure's list, and are given only where an element's atoms differ by 0.05 e or more.", "A Bader charge is not an oxidation state: in a salt it's usually smaller, and in an alloy it also counts how the atoms share the space.", "Our own script averages the atoms' charges, and gives any maximum of the density on a bond between two like atoms of a non-metal or metalloid to those atoms.", "Electrons between the atoms, as in an electride, count as an atom's unless the density has a maximum there."], "structure": {"cell": {"a": 4.535, "c": 21.767}, "sites": [["Mg", "6c", 0, 0, 0.1266], ["Mg", "6c", 0, 0, 0.3768], ["Pd", "3a", 0, 0, 0], ["Zn", "6c", 0, 0, 0.2533]], "relaxed_in": "r²SCAN", "starting_structure": "a calculated one from the Alexandria database"}, "values": {"mean_charges_e": {"Mg": 1.49, "Pd": -2.16, "Zn": -1.91}, "charges_of_unlike_sites_e": {"Mg1": 1.45, "Mg2": 1.54}, "mean_basin_volumes_Å3": {"Mg": 7.3, "Pd": 30.8, "Zn": 34.7}}, "ground_state": {"method": "r²SCAN", "program": "our DFT code", "energy_above_hull_meV_per_atom": 72, "magnetic_order": "none"}, "run_times": {"this_property": ["Our DFT code, r²SCAN single point with Bader charges (7 atoms, 864 k-points): 15 s on 4 vCPUs (AMD EPYC)."]}}